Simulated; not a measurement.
{"material": "amorphous Ge₁₇Se₆₈Te₁₅", "nominal_atomic_percent": {"Ge": 17.0, "Se": 68.0, "Te": 15.0}, "how_its_cells_were_made": "A learned potential (a NEP) cooled 6 melts of about 100 atoms (starting temperature 1200 K) at 0.7 K/ps, under 0.3 GPa, and another, PET-MAD, annealed them. VASP, in r²SCAN+rVV10 without spin, then relaxed each glass's atoms and volume at 0 K. The melts were cooled under a load, which was chosen to bring six trial glasses near their measured densities. So fast a quench leaves more disorder than a real glass has, and the composition may really crystallise or unmix.", "cell": "Number 4 of 6. One cell's values scatter about the glass's.", "atoms_in_the_cell": {"Ge": 17, "Se": 68, "Te": 15}, "structure": {"method": "A learned potential's quench, last relaxed in r²SCAN+rVV10 by our DFT code.", "cubic_cell_side_angstrom": 14.62, "positions_angstrom": {"Ge": [[0.59, 13.95, 8.32], [14.18, 3.98, 12.58], [5.65, 14.27, 10.77], [5.79, 6.25, 0.4], [9.39, 5.22, 10.32], [4.19, 14.42, 7.45], [1.37, 12.77, 0.52], [4.25, 13.69, 13.43], [0.62, 0.77, 3.1], [13.26, 6.29, 5.87], [10.42, 12.72, 3.9], [14.51, 0.89, 10.85], [1.56, 7.47, 7.7], [1.73, 7.19, 3.99], [0.9, 6.92, 11.32], [12.85, 2.84, 4.65], [8.54, 12.76, 0.95]], "Se": [[9.84, 2.02, 9.36], [6.73, 7.78, 13.47], [2.47, 6.13, 5.97], [0.7, 4.99, 14.4], [12.29, 2.66, 13.24], [13.39, 5.88, 11.29], [13.96, 4.07, 6.35], [14.05, 11.95, 7.72], [11.94, 11.19, 4.89], [11.66, 9.28, 1.41], [0.68, 9.25, 11.72], [2.37, 2.29, 3.74], [9.86, 3.01, 1.46], [5.61, 0.9, 12.81], [6.03, 2.92, 3.21], [2.58, 9.61, 7.68], [2.3, 5.96, 12.99], [9.35, 14.14, 5.53], [10.63, 10.93, 6.85], [2.01, 0.03, 6.55], [7.46, 5.07, 8.93], [5.55, 0.8, 5.79], [13.18, 9.59, 10.63], [11.46, 14.11, 2.27], [7.52, 0.25, 1.48], [9.24, 13.74, 11.56], [13.95, 11.88, 14.43], [10.11, 7.51, 10.56], [2.3, 6.18, 9.54], [4.55, 12.29, 11.53], [8.53, 4.33, 12.4], [9.14, 10.2, 13.13], [10.34, 5.13, 4.22], [2.99, 11.02, 0.3], [7.38, 11.46, 13.92], [10.15, 6.71, 13.61], [13.78, 3.68, 2.56], [14.02, 1.69, 1.3], [2.06, 14.59, 13.81], [4.9, 12.18, 7.93], [8.6, 11.48, 2.99], [7.75, 13.86, 9.7], [1.45, 13.18, 2.87], [4.05, 7.62, 1.31], [1.18, 2.8, 11.34], [9.1, 8.43, 8.62], [1.44, 13.75, 10.51], [7.59, 5.84, 1.9], [10.79, 13.01, 0.3], [13.09, 11.76, 9.91], [11.17, 3.95, 9.4], [13.97, 7.07, 3.71], [10.26, 11.69, 11.52], [13.54, 0.99, 8.68], [13.63, 0.61, 4.88], [10.5, 2.91, 5.0], [4.85, 8.68, 12.35], [5.19, 4.14, 14.13], [5.05, 4.49, 4.6], [4.76, 12.49, 0.81], [5.72, 9.53, 5.16], [7.69, 8.24, 5.02], [13.81, 7.66, 7.71], [10.9, 6.56, 5.99], [2.69, 5.91, 2.22], [4.37, 1.1, 9.42], [13.01, 0.37, 12.57], [2.52, 9.41, 3.73]], "Te": [[8.27, 8.2, 2.54], [4.97, 3.63, 7.0], [4.2, 1.19, 2.35], [8.49, 1.76, 14.26], [6.63, 11.79, 6.04], [6.04, 4.48, 11.69], [11.31, 4.88, 0.47], [13.97, 10.13, 1.78], [5.25, 13.52, 4.07], [7.32, 10.02, 9.46], [5.22, 8.29, 9.87], [1.22, 10.41, 5.69], [7.72, 2.74, 7.8], [10.64, 13.37, 7.59], [12.37, 7.87, 13.97]]}}, "density": {"method": "The volume that VASP's r²SCAN+rVV10 gave after the learned potential's quench.", "known_error": "It was about 4% under the measured density in 32 chalcogenide glasses and films.", "g_per_cm3": 4.53}, "thermal_conductivity": {"method": "Calculated by the harmonic theory of Allen and Feldman, in r²SCAN+rVV10 without spin, by our plane-wave PAW DFT code. That relaxed the cell's atoms again at its volume, to 0.003 eV/Å, and found its force constants by perturbation theory, at 300 eV and Γ. They were interpolated to 4×4×4 wavevectors, with the long-ranged forces of the Born charges. A mode's diffusivity sums its couplings to the others by the heat flux, and we gave that sum's delta function a Gaussian's standard deviation of 0.34 meV, which is four spacings of the lower half of the modes. The modes have Bose–Einstein statistics, and the structure is frozen at every temperature. Anharmonicity, the long free paths of sound waves, any electrons' heat and a film's interfaces are left out.", "known_error": "It usually reads low, and it failed its check on changes. For about 35 chalcogenide glasses and films at room temperature, it gave a median of about 0.75 of the measured value, and 0.6 to 1.15 for eight in ten. Most bulk selenides read about 0.7, as did Ge₂Sb₂Te₅, the best-measured film, while one laboratory's films and two Te-rich glasses mostly read high. It followed the changes among bulk Ge–Ga–Se glasses, but among like tellurides it did worse than assuming none. Other temperatures are unchecked, and many such glasses soften or crystallise below 600 K.", "cautions": ["Some of these results are doubtful; see the notes after them."], "at_300_k_w_per_m_k": 0.12, "along_x_y_and_z_at_300_k_w_per_m_k": [0.112, 0.122, 0.125], "by_temperature_w_per_m_k": {"100 K": 0.111, "150 K": 0.116, "200 K": 0.118, "250 K": 0.119, "300 K": 0.12, "400 K": 0.121, "500 K": 0.121, "600 K": 0.121}, "notes_on_the_results": {"cautions": ["In this cell, some interpolated modes away from Γ are imaginary, and are left out."]}}, "dielectric_response": {"method": "Perturbation theory in r²SCAN+rVV10 by our DFT code, on one shifted k-point, with the ions' part from the harmonic modes at Γ. One soft mode can dominate that part in a cell.", "known_error": "These weren't checked against measurements, and defect levels in a quenched cell's gap can inflate them. In 99 chalcogenide cells the electronic constant was a median 6% above that of a method in VASP, and the static one 9%.", "electronic_dielectric_constant": 8.03, "static_dielectric_constant": 11.2, "mean_born_charges_e": {"Ge": 2.43, "Se": -0.77, "Te": 0.72}}, "run_times": ["r²SCAN+rVV10 relaxation, perturbation theory with a field and Allen–Feldman sums in our DFT code (100 atoms): 1,288 s on 16 vCPUs (AMD EPYC)."]}